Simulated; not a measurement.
{"material": "amorphous P₀.₈Y₀.₂O₂.₃ on GaN", "family": "amorphous insulators on GaN and silicon carbide", "design": {"channel": "GaN", "host": "P", "guest": "Y", "share": 0.2, "nitrogen": 0}, "what": "one periodic stack of amorphous P₀.₈Y₀.₂O₂.₃ and GaN(0001), with two interfaces", "formula": "Ga120Y7H18N120O87P27", "method": "Quenched from the melt with the learned potential PET-MAD, and partly relaxed in r²SCAN with the channel's inner planes held. The barriers use this stack's line-up, HSE06 edges for the channel, and dielectric-dependent PBE0 edges for the vibrating glass. The channel is two mirrored halves, whose backs are capped with hydrogen and face each other across a gap.", "check_against_measurements": {"summary": "Barriers for holes were compared with 18 photoemission values from three groups, mostly of simple oxides on GaN. A change of insulator within one group's values was 0.63 eV off, against 1.03 eV for predicting no change, but among the metal oxides alone it was hardly better than predicting no change. Barriers for electrons failed the same check (1.6 eV off, no better than no change), and oxynitrides, the interface's own dipole and the other properties are unchecked.", "properties": {"barrier for holes": {"bar": "missed, with an error in a change of 0.63 eV, where 0.5 was allowed and predicting no change gives 1.03", "least_change_taken_as_resolved": "0.65 eV"}}, "failed": {"barrier for electrons": "an error in a change of 1.63 eV, against a bar of 0.50 and 1.60 for predicting no change"}}, "known_limit": "Against 12 measured cases on GaN and SiC, ten of this method's conduction edges were within about 0.8 eV, as often high as low. MgO's was about 3 eV too low, and that of an oxide of Al and Ti 1.5 eV too high. So a change in the barrier for electrons between insulators was no better than predicting none.", "caveats": ["By our own rule, a cell is partly crystallised if its cations' strongest Bragg peak is over half a perfect crystal's. Glassy ones have 0.15 to 0.4 of it, and some lie between.", "The hybrid's gaps of these glasses can miss those of real films by about 2 eV either way. Silica's is 9.9 eV against a measured 8.9 (Afanas'ev and Stesmans, 2000), and MgO's barriers on GaN are 2.3 eV for holes and 0.1 for electrons, against a measured 1.2 and 2.8 (Supardan and colleagues, 2019)."], "quench_ps": 13.8, "partly_crystallised": false, "strongest_bragg_peak_of_the_cations": 0.201, "barriers_ev": {"electrons": 3.858, "holes": 2.262}, "r2scan_gap_at_one_k_point_ev": 0.591, "largest_force_left_ev_angstrom": 0.09, "structure_from_learned_potential": {"lattice_angstrom": [[9.567, 5.524, 0.0], [-9.567, 5.524, 0.0], [0.0, 0.0, 48.1]], "sites_fractional": [["Ga", 0.9986, 0.4981, 0.5807], ["Ga", 0.1672, 0.8223, 0.584], ["Ga", 0.9994, 0.9943, 0.5822], ["Ga", 0.158, 0.326, 0.5835], ["Ga", 0.3294, 0.6584, 0.581], ["Ga", 0.3332, 0.1638, 0.5828], ["Ga", 0.4986, 0.4974, 0.581], ["Ga", 0.6731, 0.8358, 0.585], ["Ga", 0.4966, 0.0013, 0.5839], ["Ga", 0.6652, 0.3347, 0.5827], ["Ga", 0.8288, 0.6614, 0.582], ["Ga", 0.8305, 0.1661, 0.5799], ["N", 0.1647, 0.6613, 0.5678], ["N", 0.3283, 0.9941, 0.5702], ["N", 0.166, 0.163, 0.5707], ["N", 0.3279, 0.4899, 0.5697], ["N", 0.5013, 0.8332, 0.5728], ["N", 0.4964, 0.3286, 0.5688], ["N", 0.665, 0.6693, 0.5692], ["N", 0.835, 0.0, 0.5693], ["N", 0.6623, 0.1657, 0.5699], ["N", 0.8314, 0.4972, 0.5686], ["N", 0.0011, 0.8263, 0.5706], ["N", 0.9989, 0.332, 0.5686], ["Ga", 0.166, 0.6665, 0.5283], ["Ga", 0.3323, 0.9989, 0.5295], ["Ga", 0.167, 0.1665, 0.5295], ["Ga", 0.3323, 0.498, 0.5291], ["Ga", 0.5011, 0.834, 0.5302], ["Ga", 0.4995, 0.3324, 0.5288], ["Ga", 0.6668, 0.6678, 0.529], ["Ga", 0.8334, 0.9993, 0.529], ["Ga", 0.6656, 0.167, 0.5291], ["Ga", 0.8328, 0.4995, 0.5287], ["Ga", 0.0007, 0.8319, 0.5296], ["Ga", 0.0007, 0.3337, 0.5285], ["N", 0.0, 0.5, 0.516], ["N", 0.1667, 0.8333, 0.516], ["N", 0.0, 0.0, 0.516], ["N", 0.1667, 0.3333, 0.516], ["N", 0.3333, 0.6667, 0.516], ["N", 0.3333, 0.1667, 0.516], ["N", 0.5, 0.5, 0.516], ["N", 0.6667, 0.8333, 0.516], ["N", 0.5, 0.0, 0.516], ["N", 0.6667, 0.3333, 0.516], ["N", 0.8333, 0.6667, 0.516], ["N", 0.8333, 0.1667, 0.516], ["Ga", 0.0, 0.5, 0.4753], ["Ga", 0.1667, 0.8333, 0.4753], ["Ga", 0.0, 0.0, 0.4753], ["Ga", 0.1667, 0.3333, 0.4753], ["Ga", 0.3333, 0.6667, 0.4753], ["Ga", 0.3333, 0.1667, 0.4753], ["Ga", 0.5, 0.5, 0.4753], ["Ga", 0.6667, 0.8333, 0.4753], ["Ga", 0.5, 0.0, 0.4753], ["Ga", 0.6667, 0.3333, 0.4753], ["Ga", 0.8333, 0.6667, 0.4753], ["Ga", 0.8333, 0.1667, 0.4753], ["N", 0.1667, 0.6667, 0.462], ["N", 0.3333, 1.0, 0.462], ["N", 0.1667, 0.1667, 0.462], ["N", 0.3333, 0.5, 0.462], ["N", 0.5, 0.8333, 0.462], ["N", 0.5, 0.3333, 0.462], ["N", 0.6667, 0.6667, 0.462], ["N", 0.8333, 1.0, 0.462], ["N", 0.6667, 0.1667, 0.462], ["N", 0.8333, 0.5, 0.462], ["N", 0.0, 0.8333, 0.462], ["N", 1.0, 0.3333, 0.462], ["Ga", 0.1667, 0.6667, 0.4213], ["Ga", 0.3333, 1.0, 0.4213], ["Ga", 0.1667, 0.1667, 0.4213], ["Ga", 0.3333, 0.5, 0.4213], ["Ga", 0.5, 0.8333, 0.4213], ["Ga", 0.5, 0.3333, 0.4213], ["Ga", 0.6667, 0.6667, 0.4213], ["Ga", 0.8333, 1.0, 0.4213], ["Ga", 0.6667, 0.1667, 0.4213], ["Ga", 0.8333, 0.5, 0.4213], ["Ga", 0.0, 0.8333, 0.4213], ["Ga", 1.0, 0.3333, 0.4213], ["N", 0.0, 0.5, 0.408], ["N", 0.1667, 0.8333, 0.408], ["N", 0.0, 0.0, 0.408], ["N", 0.1667, 0.3333, 0.408], ["N", 0.3333, 0.6667, 0.408], ["N", 0.3333, 0.1667, 0.408], ["N", 0.5, 0.5, 0.408], ["N", 0.6667, 0.8333, 0.408], ["N", 0.5, 0.0, 0.408], ["N", 0.6667, 0.3333, 0.408], ["N", 0.8333, 0.6667, 0.408], ["N", 0.8333, 0.1667, 0.408], ["Ga", 0.0, 0.5, 0.3673], ["Ga", 0.1667, 0.8333, 0.3673], ["Ga", 0.0, 0.0, 0.3673], ["Ga", 0.1667, 0.3333, 0.3673], ["Ga", 0.3333, 0.6667, 0.3673], ["Ga", 0.3333, 0.1667, 0.3673], ["Ga", 0.5, 0.5, 0.3673], ["Ga", 0.6667, 0.8333, 0.3673], ["Ga", 0.5, 0.0, 0.3673], ["Ga", 0.6667, 0.3333, 0.3673], ["Ga", 0.8333, 0.6667, 0.3673], ["Ga", 0.8333, 0.1667, 0.3673], ["N", 0.1667, 0.6667, 0.354], ["N", 0.3333, 1.0, 0.354], ["N", 0.1667, 0.1667, 0.354], ["N", 0.3333, 0.5, 0.354], ["N", 0.5, 0.8333, 0.354], ["N", 0.5, 0.3333, 0.354], ["N", 0.6667, 0.6667, 0.354], ["N", 0.8333, 1.0, 0.354], ["N", 0.6667, 0.1667, 0.354], ["N", 0.8333, 0.5, 0.354], ["N", 0.0, 0.8333, 0.354], ["N", 1.0, 0.3333, 0.354], ["H", 0.3333, 1.0, 0.3328], ["H", 0.1667, 0.1667, 0.3328], ["H", 0.3333, 0.5, 0.3328], ["H", 0.5, 0.8333, 0.3328], ["H", 0.6667, 0.6667, 0.3328], ["H", 0.6667, 0.1667, 0.3328], ["H", 0.8333, 0.5, 0.3328], ["H", 0.0, 0.8333, 0.3328], ["H", 1.0, 0.3333, 0.3328], ["Ga", 0.0038, 0.5077, 0.0026], ["Ga", 0.1725, 0.8392, 0.0016], ["Ga", 0.0105, 0.0061, 0.0007], ["Ga", 0.1714, 0.3357, 0.9973], ["Ga", 0.3389, 0.6729, 0.9975], ["Ga", 0.3296, 0.1638, 0.0004], ["Ga", 0.4962, 0.4942, 0.9955], ["Ga", 0.6682, 0.8372, 0.0002], ["Ga", 0.4998, 0.0032, 0.0007], ["Ga", 0.6673, 0.3303, 0.9987], ["Ga", 0.8364, 0.6702, 0.0001], ["Ga", 0.8362, 0.1666, 0.0015], ["N", 0.1719, 0.6704, 0.014], ["N", 0.3358, 0.0002, 0.0148], ["N", 0.1658, 0.1729, 0.0149], ["N", 0.3355, 0.5043, 0.0118], ["N", 0.5057, 0.8392, 0.0134], ["N", 0.5024, 0.331, 0.0126], ["N", 0.6662, 0.6671, 0.0106], ["N", 0.8363, 0.0004, 0.0138], ["N", 0.6703, 0.1666, 0.0135], ["N", 0.8312, 0.4999, 0.013], ["N", 0.0024, 0.8361, 0.0138], ["N", 0.0013, 0.3373, 0.0121], ["Ga", 0.1688, 0.6677, 0.0541], ["Ga", 0.3337, 0.0004, 0.0546], ["Ga", 0.1665, 0.168, 0.0543], ["Ga", 0.3337, 0.5006, 0.0524], ["Ga", 0.5003, 0.8339, 0.0538], ["Ga", 0.5003, 0.3333, 0.053], ["Ga", 0.6654, 0.6657, 0.0528], ["Ga", 0.8336, 0.9997, 0.0541], ["Ga", 0.6669, 0.1667, 0.054], ["Ga", 0.8321, 0.4992, 0.0539], ["Ga", 0.0004, 0.834, 0.0541], ["Ga", 0.0014, 0.3337, 0.0535], ["N", 0.0, 0.5, 0.0673], ["N", 0.1667, 0.8333, 0.0673], ["N", 0.0, 0.0, 0.0673], ["N", 0.1667, 0.3333, 0.0673], ["N", 0.3333, 0.6667, 0.0673], ["N", 0.3333, 0.1667, 0.0673], ["N", 0.5, 0.5, 0.0673], ["N", 0.6667, 0.8333, 0.0673], ["N", 0.5, 0.0, 0.0673], ["N", 0.6667, 0.3333, 0.0673], ["N", 0.8333, 0.6667, 0.0673], ["N", 0.8333, 0.1667, 0.0673], ["Ga", 0.0, 0.5, 0.108], ["Ga", 0.1667, 0.8333, 0.108], ["Ga", 0.0, 0.0, 0.108], ["Ga", 0.1667, 0.3333, 0.108], ["Ga", 0.3333, 0.6667, 0.108], ["Ga", 0.3333, 0.1667, 0.108], ["Ga", 0.5, 0.5, 0.108], ["Ga", 0.6667, 0.8333, 0.108], ["Ga", 0.5, 0.0, 0.108], ["Ga", 0.6667, 0.3333, 0.108], ["Ga", 0.8333, 0.6667, 0.108], ["Ga", 0.8333, 0.1667, 0.108], ["N", 0.1667, 0.6667, 0.1213], ["N", 0.3333, 1.0, 0.1213], ["N", 0.1667, 0.1667, 0.1213], ["N", 0.3333, 0.5, 0.1213], ["N", 0.5, 0.8333, 0.1213], ["N", 0.5, 0.3333, 0.1213], ["N", 0.6667, 0.6667, 0.1213], ["N", 0.8333, 1.0, 0.1213], ["N", 0.6667, 0.1667, 0.1213], ["N", 0.8333, 0.5, 0.1213], ["N", 0.0, 0.8333, 0.1213], ["N", 1.0, 0.3333, 0.1213], ["Ga", 0.1667, 0.6667, 0.162], ["Ga", 0.3333, 1.0, 0.162], ["Ga", 0.1667, 0.1667, 0.162], ["Ga", 0.3333, 0.5, 0.162], ["Ga", 0.5, 0.8333, 0.162], ["Ga", 0.5, 0.3333, 0.162], ["Ga", 0.6667, 0.6667, 0.162], ["Ga", 0.8333, 1.0, 0.162], ["Ga", 0.6667, 0.1667, 0.162], ["Ga", 0.8333, 0.5, 0.162], ["Ga", 0.0, 0.8333, 0.162], ["Ga", 1.0, 0.3333, 0.162], ["N", 0.0, 0.5, 0.1753], ["N", 0.1667, 0.8333, 0.1753], ["N", 0.0, 0.0, 0.1753], ["N", 0.1667, 0.3333, 0.1753], ["N", 0.3333, 0.6667, 0.1753], ["N", 0.3333, 0.1667, 0.1753], ["N", 0.5, 0.5, 0.1753], ["N", 0.6667, 0.8333, 0.1753], ["N", 0.5, 0.0, 0.1753], ["N", 0.6667, 0.3333, 0.1753], ["N", 0.8333, 0.6667, 0.1753], ["N", 0.8333, 0.1667, 0.1753], ["Ga", 0.0, 0.5, 0.216], ["Ga", 0.1667, 0.8333, 0.216], ["Ga", 0.0, 0.0, 0.216], ["Ga", 0.1667, 0.3333, 0.216], ["Ga", 0.3333, 0.6667, 0.216], ["Ga", 0.3333, 0.1667, 0.216], ["Ga", 0.5, 0.5, 0.216], ["Ga", 0.6667, 0.8333, 0.216], ["Ga", 0.5, 0.0, 0.216], ["Ga", 0.6667, 0.3333, 0.216], ["Ga", 0.8333, 0.6667, 0.216], ["Ga", 0.8333, 0.1667, 0.216], ["N", 0.1667, 0.6667, 0.2293], ["N", 0.3333, 1.0, 0.2293], ["N", 0.1667, 0.1667, 0.2293], ["N", 0.3333, 0.5, 0.2293], ["N", 0.5, 0.8333, 0.2293], ["N", 0.5, 0.3333, 0.2293], ["N", 0.6667, 0.6667, 0.2293], ["N", 0.8333, 1.0, 0.2293], ["N", 0.6667, 0.1667, 0.2293], ["N", 0.8333, 0.5, 0.2293], ["N", 0.0, 0.8333, 0.2293], ["N", 1.0, 0.3333, 0.2293], ["H", 0.3333, 1.0, 0.2505], ["H", 0.1667, 0.1667, 0.2505], ["H", 0.3333, 0.5, 0.2505], ["H", 0.5, 0.8333, 0.2505], ["H", 0.6667, 0.6667, 0.2505], ["H", 0.6667, 0.1667, 0.2505], ["H", 0.8333, 0.5, 0.2505], ["H", 0.0, 0.8333, 0.2505], ["H", 1.0, 0.3333, 0.2505], ["Y", 0.8461, 0.1485, 0.7965], ["P", 0.2588, 0.7045, 0.6371], ["P", 0.6236, 0.1208, 0.8297], ["O", 0.6416, 0.1067, 0.9227], ["O", 0.9518, 0.9736, 0.9633], ["P", 0.5996, 0.6774, 0.7438], ["O", 0.1239, 0.7811, 0.7569], ["O", 0.4904, 0.2176, 0.9282], ["P", 0.0904, 0.6715, 0.7337], ["O", 0.4041, 0.7671, 0.8405], ["O", 0.1342, 0.5927, 0.6574], ["O", 0.9709, 0.3289, 0.6576], ["O", 0.7729, 0.19, 0.8389], ["O", 0.8477, 0.9831, 0.8227], ["O", 0.9845, 0.9546, 0.6197], ["O", 0.4915, 0.0387, 0.9625], ["O", 0.1941, 0.7822, 0.6206], ["O", 0.6473, 0.3649, 0.62], ["O", 0.6916, 0.8876, 0.9584], ["O", 0.5855, 0.5836, 0.7697], ["O", 0.9576, 0.8613, 0.8482], ["O", 0.1165, 0.909, 0.7976], ["O", 0.4909, 0.5953, 0.8441], ["O", 0.5771, 0.2364, 0.8278], ["O", 0.0861, 0.2607, 0.6202], ["O", 0.2515, 0.8712, 0.8439], ["O", 0.3728, 0.7337, 0.9623], ["O", 0.7708, 0.4374, 0.7191], ["O", 0.3734, 0.8551, 0.8886], ["O", 0.2667, 0.5204, 0.8211], ["O", 0.4439, 0.2549, 0.7534], ["P", 0.8616, 0.9174, 0.6397], ["Y", 0.8097, 0.6314, 0.6907], ["O", 0.9101, 0.0744, 0.6533], ["O", 0.7273, 0.873, 0.6226], ["O", 0.6943, 0.2918, 0.9613], ["P", 0.4341, 0.0689, 0.6876], ["P", 0.6984, 0.565, 0.7876], ["O", 0.5982, 0.4284, 0.8579], ["P", 0.3367, 0.5492, 0.9022], ["O", 0.2586, 0.5672, 0.7731], ["P", 0.8164, 0.4249, 0.7475], ["O", 0.8811, 0.4983, 0.6659], ["O", 0.0355, 0.7023, 0.7083], ["O", 0.0316, 0.6946, 0.9209], ["P", 0.1526, 0.5062, 0.7993], ["O", 0.5118, 0.1973, 0.6639], ["P", 0.9281, 0.5837, 0.8974], ["O", 0.8979, 0.443, 0.9075], ["O", 0.6388, 0.6317, 0.7182], ["O", 0.88, 0.9242, 0.713], ["P", 0.3753, 0.1089, 0.7447], ["O", 0.8025, 0.6918, 0.802], ["O", 0.0524, 0.3553, 0.7951], ["P", 0.843, 0.0035, 0.9514], ["P", 0.4143, 0.0985, 0.6396], ["P", 0.2906, 0.5732, 0.7415], ["O", 0.8493, 0.8201, 0.6621], ["P", 0.0145, 0.6823, 0.953], ["O", 0.4737, 0.4527, 0.9597], ["P", 0.3731, 0.8778, 0.8583], ["O", 0.1975, 0.0373, 0.7498], ["O", 0.5162, 0.0179, 0.8518], ["O", 0.3852, 0.7908, 0.6529], ["O", 0.246, 0.4469, 0.7256], ["O", 0.1222, 0.1022, 0.9077], ["P", 0.9819, 0.4778, 0.6497], ["P", 0.6591, 0.3996, 0.8331], ["P", 0.1023, 0.9074, 0.7673], ["O", 0.7922, 0.2968, 0.7617], ["O", 0.0132, 0.5453, 0.9626], ["P", 0.9511, 0.2109, 0.6366], ["O", 0.52, 0.5009, 0.6186], ["O", 0.9494, 0.861, 0.7573], ["O", 0.2199, 0.531, 0.92], ["O", 0.9641, 0.4737, 0.6184], ["O", 0.2564, 0.1107, 0.9669], ["Y", 0.4841, 0.8687, 0.9309], ["O", 0.8583, 0.0033, 0.9187], ["O", 0.9409, 0.057, 0.8696], ["O", 0.9904, 0.5263, 0.7472], ["O", 0.903, 0.0659, 0.7588], ["O", 0.8604, 0.1459, 0.9608], ["O", 0.7753, 0.5207, 0.7662], ["O", 0.1438, 0.8102, 0.9635], ["O", 0.4575, 0.6782, 0.7417], ["O", 0.4776, 0.6868, 0.9047], ["O", 0.7262, 0.8202, 0.8645], ["Y", 0.3176, 0.2699, 0.9378], ["O", 0.1538, 0.3242, 0.9597], ["P", 0.8616, 0.9211, 0.85], ["O", 0.1037, 0.6063, 0.8051], ["O", 0.3156, 0.989, 0.6625], ["P", 0.3677, 0.6131, 0.8449], ["O", 0.7064, 0.8283, 0.7531], ["O", 0.876, 0.67, 0.9618], ["O", 0.6097, 0.0545, 0.8017], ["O", 0.4039, 0.9966, 0.7512], ["O", 0.8129, 0.4732, 0.8286], ["P", 0.649, 0.4989, 0.6309], ["P", 0.9965, 0.1091, 0.8996], ["O", 0.8265, 0.1785, 0.6182], ["Y", 0.0103, 0.3688, 0.9362], ["O", 0.5187, 0.0091, 0.6958], ["P", 0.8697, 0.9365, 0.7431], ["O", 0.2322, 0.6709, 0.7292], ["O", 0.6439, 0.5087, 0.6618], ["O", 0.804, 0.6075, 0.8964], ["O", 0.0084, 0.2498, 0.901], ["O", 0.4926, 0.0486, 0.6212], ["O", 0.3599, 0.1133, 0.7091], ["O", 0.2755, 0.557, 0.8711], ["O", 0.0153, 0.6334, 0.8713], ["O", 0.3778, 0.4374, 0.8991], ["P", 0.5821, 0.172, 0.9425], ["O", 0.3363, 0.1524, 0.6221], ["Y", 0.0185, 0.723, 0.831], ["Y", 0.6191, 0.6067, 0.8829], ["O", 0.7854, 0.6252, 0.6191], ["O", 0.2687, 0.601, 0.6164], ["O", 0.5956, 0.4392, 0.8055]]}, "structure_after_r2scan": {"lattice_angstrom": [[9.567, 5.524, 0.0], [-9.567, 5.524, 0.0], [0.0, 0.0, 48.1]], "sites_fractional": [["Ga", 0.9992, 0.4991, 0.5811], ["Ga", 0.1699, 0.8238, 0.5845], ["Ga", 0.0009, 0.9958, 0.5822], ["Ga", 0.1596, 0.3279, 0.5837], ["Ga", 0.3314, 0.6605, 0.5815], ["Ga", 0.3341, 0.165, 0.5832], ["Ga", 0.5004, 0.4993, 0.582], ["Ga", 0.6747, 0.8381, 0.5851], ["Ga", 0.4984, 0.0038, 0.5844], ["Ga", 0.6666, 0.3366, 0.5836], ["Ga", 0.8308, 0.6632, 0.5824], ["Ga", 0.832, 0.1679, 0.5802], ["N", 0.1661, 0.6623, 0.5682], ["N", 0.33, 0.9958, 0.5704], ["N", 0.1674, 0.1649, 0.5708], ["N", 0.33, 0.4919, 0.5701], ["N", 0.5031, 0.8358, 0.5728], ["N", 0.4978, 0.3303, 0.5693], ["N", 0.6667, 0.671, 0.5695], ["N", 0.8366, 0.002, 0.5693], ["N", 0.6639, 0.168, 0.5702], ["N", 0.8325, 0.4985, 0.5689], ["N", 0.0033, 0.8279, 0.5709], ["N", 0.0004, 0.3338, 0.5687], ["Ga", 0.1661, 0.6666, 0.5285], ["Ga", 0.3325, 0.9991, 0.5297], ["Ga", 0.1672, 0.1669, 0.5296], ["Ga", 0.3326, 0.4982, 0.5293], ["Ga", 0.5014, 0.8345, 0.5303], ["Ga", 0.4998, 0.3327, 0.5292], ["Ga", 0.6669, 0.6679, 0.5293], ["Ga", 0.8335, 0.9996, 0.529], ["Ga", 0.6656, 0.1673, 0.5293], ["Ga", 0.8328, 0.4996, 0.5289], ["Ga", 0.0009, 0.8319, 0.5297], ["Ga", 0.0008, 0.3341, 0.5286], ["N", 0.0, 0.5, 0.516], ["N", 0.1667, 0.8333, 0.516], ["N", 0.0, 0.0, 0.516], ["N", 0.1667, 0.3333, 0.516], ["N", 0.3333, 0.6667, 0.516], ["N", 0.3333, 0.1667, 0.516], ["N", 0.5, 0.5, 0.516], ["N", 0.6667, 0.8333, 0.516], ["N", 0.5, 0.0, 0.516], ["N", 0.6667, 0.3333, 0.516], ["N", 0.8333, 0.6667, 0.516], ["N", 0.8333, 0.1667, 0.516], ["Ga", 0.0, 0.5, 0.4753], ["Ga", 0.1667, 0.8333, 0.4753], ["Ga", 0.0, 0.0, 0.4753], ["Ga", 0.1667, 0.3333, 0.4753], ["Ga", 0.3333, 0.6667, 0.4753], ["Ga", 0.3333, 0.1667, 0.4753], ["Ga", 0.5, 0.5, 0.4753], ["Ga", 0.6667, 0.8333, 0.4753], ["Ga", 0.5, 0.0, 0.4753], ["Ga", 0.6667, 0.3333, 0.4753], ["Ga", 0.8333, 0.6667, 0.4753], ["Ga", 0.8333, 0.1667, 0.4753], ["N", 0.1667, 0.6667, 0.462], ["N", 0.3333, 1.0, 0.462], ["N", 0.1667, 0.1667, 0.462], ["N", 0.3333, 0.5, 0.462], ["N", 0.5, 0.8333, 0.462], ["N", 0.5, 0.3333, 0.462], ["N", 0.6667, 0.6667, 0.462], ["N", 0.8333, 1.0, 0.462], ["N", 0.6667, 0.1667, 0.462], ["N", 0.8333, 0.5, 0.462], ["N", 0.0, 0.8333, 0.462], ["N", 1.0, 0.3333, 0.462], ["Ga", 0.1667, 0.6667, 0.4213], ["Ga", 0.3333, 1.0, 0.4213], ["Ga", 0.1667, 0.1667, 0.4213], ["Ga", 0.3333, 0.5, 0.4213], ["Ga", 0.5, 0.8333, 0.4213], ["Ga", 0.5, 0.3333, 0.4213], ["Ga", 0.6667, 0.6667, 0.4213], ["Ga", 0.8333, 1.0, 0.4213], ["Ga", 0.6667, 0.1667, 0.4213], ["Ga", 0.8333, 0.5, 0.4213], ["Ga", 0.0, 0.8333, 0.4213], ["Ga", 1.0, 0.3333, 0.4213], ["N", 0.0, 0.5, 0.408], ["N", 0.1667, 0.8333, 0.408], ["N", 0.0, 0.0, 0.408], ["N", 0.1667, 0.3333, 0.408], ["N", 0.3333, 0.6667, 0.408], ["N", 0.3333, 0.1667, 0.408], ["N", 0.5, 0.5, 0.408], ["N", 0.6667, 0.8333, 0.408], ["N", 0.5, 0.0, 0.408], ["N", 0.6667, 0.3333, 0.408], ["N", 0.8333, 0.6667, 0.408], ["N", 0.8333, 0.1667, 0.408], ["Ga", 0.0, 0.5, 0.3673], ["Ga", 0.1667, 0.8333, 0.3673], ["Ga", 0.0, 0.0, 0.3673], ["Ga", 0.1667, 0.3333, 0.3673], ["Ga", 0.3333, 0.6667, 0.3673], ["Ga", 0.3333, 0.1667, 0.3673], ["Ga", 0.5, 0.5, 0.3673], ["Ga", 0.6667, 0.8333, 0.3673], ["Ga", 0.5, 0.0, 0.3673], ["Ga", 0.6667, 0.3333, 0.3673], ["Ga", 0.8333, 0.6667, 0.3673], ["Ga", 0.8333, 0.1667, 0.3673], ["N", 0.1667, 0.6667, 0.354], ["N", 0.3333, 1.0, 0.354], ["N", 0.1667, 0.1667, 0.354], ["N", 0.3333, 0.5, 0.354], ["N", 0.5, 0.8333, 0.354], ["N", 0.5, 0.3333, 0.354], ["N", 0.6667, 0.6667, 0.354], ["N", 0.8333, 1.0, 0.354], ["N", 0.6667, 0.1667, 0.354], ["N", 0.8333, 0.5, 0.354], ["N", 0.0, 0.8333, 0.354], ["N", 1.0, 0.3333, 0.354], ["H", 0.3333, 1.0, 0.3328], ["H", 0.1667, 0.1667, 0.3328], ["H", 0.3333, 0.5, 0.3328], ["H", 0.5, 0.8333, 0.3328], ["H", 0.6667, 0.6667, 0.3328], ["H", 0.6667, 0.1667, 0.3328], ["H", 0.8333, 0.5, 0.3328], ["H", 0.0, 0.8333, 0.3328], ["H", 1.0, 0.3333, 0.3328], ["Ga", 0.0029, 0.5082, 0.0029], ["Ga", 0.1716, 0.8396, 0.0018], ["Ga", 0.0128, 0.0079, 1.0], ["Ga", 0.1702, 0.3365, 0.9977], ["Ga", 0.3385, 0.6738, 0.998], ["Ga", 0.3282, 0.1643, 0.0006], ["Ga", 0.4934, 0.4926, 0.996], ["Ga", 0.6678, 0.8378, 0.0005], ["Ga", 0.4993, 0.0035, 0.0012], ["Ga", 0.6665, 0.3298, 0.9991], ["Ga", 0.8355, 0.6705, 0.0006], ["Ga", 0.8358, 0.1664, 0.0018], ["N", 0.1711, 0.6711, 0.0141], ["N", 0.3351, 0.0006, 0.0149], ["N", 0.1652, 0.1742, 0.0152], ["N", 0.3343, 0.5049, 0.0121], ["N", 0.5056, 0.84, 0.0137], ["N", 0.5017, 0.3305, 0.0127], ["N", 0.6648, 0.6668, 0.0106], ["N", 0.8369, 0.0009, 0.0138], ["N", 0.6702, 0.1668, 0.0138], ["N", 0.8303, 0.5001, 0.0132], ["N", 0.0019, 0.8371, 0.0138], ["N", 0.0002, 0.338, 0.0123], ["Ga", 0.1688, 0.6678, 0.0542], ["Ga", 0.3335, 0.0004, 0.0546], ["Ga", 0.1662, 0.1679, 0.0544], ["Ga", 0.3333, 0.5005, 0.0526], ["Ga", 0.5003, 0.834, 0.0539], ["Ga", 0.5, 0.3331, 0.0531], ["Ga", 0.6651, 0.6657, 0.0528], ["Ga", 0.8339, 0.9997, 0.054], ["Ga", 0.6668, 0.1667, 0.0541], ["Ga", 0.8319, 0.4993, 0.054], ["Ga", 0.0004, 0.8345, 0.0541], ["Ga", 0.0013, 0.3337, 0.0536], ["N", 0.0, 0.5, 0.0673], ["N", 0.1667, 0.8333, 0.0673], ["N", 0.0, 0.0, 0.0673], ["N", 0.1667, 0.3333, 0.0673], ["N", 0.3333, 0.6667, 0.0673], ["N", 0.3333, 0.1667, 0.0673], ["N", 0.5, 0.5, 0.0673], ["N", 0.6667, 0.8333, 0.0673], ["N", 0.5, 0.0, 0.0673], ["N", 0.6667, 0.3333, 0.0673], ["N", 0.8333, 0.6667, 0.0673], ["N", 0.8333, 0.1667, 0.0673], ["Ga", 0.0, 0.5, 0.108], ["Ga", 0.1667, 0.8333, 0.108], ["Ga", 0.0, 0.0, 0.108], ["Ga", 0.1667, 0.3333, 0.108], ["Ga", 0.3333, 0.6667, 0.108], ["Ga", 0.3333, 0.1667, 0.108], ["Ga", 0.5, 0.5, 0.108], ["Ga", 0.6667, 0.8333, 0.108], ["Ga", 0.5, 0.0, 0.108], ["Ga", 0.6667, 0.3333, 0.108], ["Ga", 0.8333, 0.6667, 0.108], ["Ga", 0.8333, 0.1667, 0.108], ["N", 0.1667, 0.6667, 0.1213], ["N", 0.3333, 1.0, 0.1213], ["N", 0.1667, 0.1667, 0.1213], ["N", 0.3333, 0.5, 0.1213], ["N", 0.5, 0.8333, 0.1213], ["N", 0.5, 0.3333, 0.1213], ["N", 0.6667, 0.6667, 0.1213], ["N", 0.8333, 1.0, 0.1213], ["N", 0.6667, 0.1667, 0.1213], ["N", 0.8333, 0.5, 0.1213], ["N", 0.0, 0.8333, 0.1213], ["N", 1.0, 0.3333, 0.1213], ["Ga", 0.1667, 0.6667, 0.162], ["Ga", 0.3333, 1.0, 0.162], ["Ga", 0.1667, 0.1667, 0.162], ["Ga", 0.3333, 0.5, 0.162], ["Ga", 0.5, 0.8333, 0.162], ["Ga", 0.5, 0.3333, 0.162], ["Ga", 0.6667, 0.6667, 0.162], ["Ga", 0.8333, 1.0, 0.162], ["Ga", 0.6667, 0.1667, 0.162], ["Ga", 0.8333, 0.5, 0.162], ["Ga", 0.0, 0.8333, 0.162], ["Ga", 1.0, 0.3333, 0.162], ["N", 0.0, 0.5, 0.1753], ["N", 0.1667, 0.8333, 0.1753], ["N", 0.0, 0.0, 0.1753], ["N", 0.1667, 0.3333, 0.1753], ["N", 0.3333, 0.6667, 0.1753], ["N", 0.3333, 0.1667, 0.1753], ["N", 0.5, 0.5, 0.1753], ["N", 0.6667, 0.8333, 0.1753], ["N", 0.5, 0.0, 0.1753], ["N", 0.6667, 0.3333, 0.1753], ["N", 0.8333, 0.6667, 0.1753], ["N", 0.8333, 0.1667, 0.1753], ["Ga", 0.0, 0.5, 0.216], ["Ga", 0.1667, 0.8333, 0.216], ["Ga", 0.0, 0.0, 0.216], ["Ga", 0.1667, 0.3333, 0.216], ["Ga", 0.3333, 0.6667, 0.216], ["Ga", 0.3333, 0.1667, 0.216], ["Ga", 0.5, 0.5, 0.216], ["Ga", 0.6667, 0.8333, 0.216], ["Ga", 0.5, 0.0, 0.216], ["Ga", 0.6667, 0.3333, 0.216], ["Ga", 0.8333, 0.6667, 0.216], ["Ga", 0.8333, 0.1667, 0.216], ["N", 0.1667, 0.6667, 0.2293], ["N", 0.3333, 1.0, 0.2293], ["N", 0.1667, 0.1667, 0.2293], ["N", 0.3333, 0.5, 0.2293], ["N", 0.5, 0.8333, 0.2293], ["N", 0.5, 0.3333, 0.2293], ["N", 0.6667, 0.6667, 0.2293], ["N", 0.8333, 1.0, 0.2293], ["N", 0.6667, 0.1667, 0.2293], ["N", 0.8333, 0.5, 0.2293], ["N", 0.0, 0.8333, 0.2293], ["N", 1.0, 0.3333, 0.2293], ["H", 0.3333, 1.0, 0.2505], ["H", 0.1667, 0.1667, 0.2505], ["H", 0.3333, 0.5, 0.2505], ["H", 0.5, 0.8333, 0.2505], ["H", 0.6667, 0.6667, 0.2505], ["H", 0.6667, 0.1667, 0.2505], ["H", 0.8333, 0.5, 0.2505], ["H", 0.0, 0.8333, 0.2505], ["H", 1.0, 0.3333, 0.2505], ["Y", 0.841, 0.1412, 0.7948], ["P", 0.2701, 0.7131, 0.638], ["P", 0.6228, 0.1145, 0.8293], ["O", 0.6353, 0.1046, 0.9231], ["O", 0.9456, 0.9728, 0.9631], ["P", 0.594, 0.6662, 0.7442], ["O", 0.1225, 0.78, 0.7585], ["O", 0.4809, 0.2122, 0.9293], ["P", 0.0949, 0.6769, 0.7342], ["O", 0.3913, 0.7551, 0.8398], ["O", 0.1452, 0.6007, 0.6581], ["O", 0.9759, 0.3384, 0.6584], ["O", 0.7718, 0.1787, 0.8383], ["O", 0.8501, 0.9824, 0.8214], ["O", 0.9882, 0.965, 0.6199], ["O", 0.4884, 0.0365, 0.9632], ["O", 0.2061, 0.791, 0.6212], ["O", 0.6539, 0.3715, 0.6209], ["O", 0.6861, 0.8868, 0.9588], ["O", 0.5827, 0.5712, 0.7697], ["O", 0.957, 0.8618, 0.8488], ["O", 0.1231, 0.9123, 0.799], ["O", 0.4804, 0.585, 0.8439], ["O", 0.5771, 0.2302, 0.8306], ["O", 0.0931, 0.2723, 0.621], ["O", 0.2472, 0.8677, 0.8449], ["O", 0.3721, 0.7331, 0.9627], ["O", 0.7721, 0.458, 0.7201], ["O", 0.3741, 0.8498, 0.8882], ["O", 0.2497, 0.5049, 0.8224], ["O", 0.433, 0.2591, 0.7534], ["P", 0.8646, 0.9284, 0.6396], ["Y", 0.8173, 0.6514, 0.6916], ["O", 0.9138, 0.0849, 0.6537], ["O", 0.73, 0.8837, 0.6227], ["O", 0.688, 0.2898, 0.9616], ["P", 0.4364, 0.0769, 0.6881], ["P", 0.6976, 0.5614, 0.7886], ["O", 0.6045, 0.4323, 0.8573], ["P", 0.3347, 0.5447, 0.9027], ["O", 0.2543, 0.5595, 0.7741], ["P", 0.8199, 0.4356, 0.7475], ["O", 0.8942, 0.5135, 0.6673], ["O", 0.044, 0.7144, 0.7091], ["O", 0.0284, 0.6939, 0.9212], ["P", 0.1437, 0.4993, 0.7995], ["O", 0.5117, 0.2041, 0.6643], ["P", 0.9208, 0.5824, 0.8981], ["O", 0.8909, 0.4426, 0.9087], ["O", 0.6301, 0.6228, 0.7181], ["O", 0.8763, 0.8866, 0.7146], ["P", 0.3696, 0.1133, 0.7449], ["O", 0.7873, 0.6858, 0.8052], ["O", 0.0405, 0.3496, 0.7947], ["P", 0.8368, 0.0026, 0.9512], ["P", 0.4173, 0.103, 0.64], ["P", 0.2863, 0.5704, 0.7423], ["O", 0.8521, 0.8327, 0.6622], ["P", 0.012, 0.6814, 0.9532], ["O", 0.46, 0.4433, 0.9606], ["P", 0.3699, 0.8703, 0.8579], ["O", 0.1914, 0.0361, 0.7505], ["O", 0.5146, 0.0056, 0.8504], ["O", 0.3939, 0.7988, 0.6545], ["O", 0.2364, 0.4451, 0.726], ["O", 0.1108, 0.1001, 0.9082], ["P", 0.9909, 0.4901, 0.6504], ["P", 0.6622, 0.3949, 0.8331], ["P", 0.1039, 0.9075, 0.7689], ["O", 0.7883, 0.3033, 0.7607], ["O", 0.0107, 0.5443, 0.963], ["P", 0.9569, 0.2223, 0.6368], ["O", 0.5252, 0.5061, 0.6196], ["O", 0.9469, 0.8582, 0.7615], ["O", 0.2196, 0.5267, 0.9211], ["O", 0.9741, 0.4871, 0.6192], ["O", 0.2454, 0.1055, 0.9679], ["Y", 0.481, 0.8661, 0.9312], ["O", 0.8484, 0.0015, 0.9186], ["O", 0.9309, 0.0535, 0.8694], ["O", 0.9941, 0.529, 0.7464], ["O", 0.8964, 0.0564, 0.7556], ["O", 0.8548, 0.1448, 0.961], ["O", 0.7944, 0.5356, 0.7686], ["O", 0.1417, 0.8086, 0.9638], ["O", 0.4541, 0.6703, 0.7436], ["O", 0.476, 0.6822, 0.9055], ["O", 0.7211, 0.8169, 0.8627], ["Y", 0.3079, 0.263, 0.938], ["O", 0.1452, 0.3185, 0.9604], ["P", 0.8588, 0.9194, 0.8491], ["O", 0.0989, 0.6022, 0.8055], ["O", 0.3201, 0.9931, 0.663], ["P", 0.357, 0.6022, 0.8449], ["O", 0.7033, 0.816, 0.7543], ["O", 0.8742, 0.6696, 0.9623], ["O", 0.6083, 0.0553, 0.8005], ["O", 0.402, 0.0049, 0.7526], ["O", 0.8156, 0.4657, 0.8288], ["P", 0.6559, 0.5061, 0.6317], ["P", 0.9863, 0.107, 0.8992], ["O", 0.8331, 0.1907, 0.6184], ["Y", 0.0064, 0.3675, 0.9364], ["O", 0.5257, 0.0245, 0.6974], ["P", 0.865, 0.9194, 0.7439], ["O", 0.2375, 0.6773, 0.731], ["O", 0.6535, 0.5177, 0.6625], ["O", 0.7976, 0.6076, 0.8983], ["O", 0.9974, 0.2473, 0.9008], ["O", 0.4982, 0.0558, 0.6218], ["O", 0.3552, 0.1145, 0.7093], ["O", 0.2711, 0.553, 0.872], ["O", 0.0055, 0.6308, 0.8718], ["O", 0.3748, 0.4326, 0.8995], ["P", 0.5758, 0.1693, 0.9429], ["O", 0.3371, 0.1544, 0.6225], ["Y", 0.0167, 0.7215, 0.8317], ["Y", 0.6162, 0.6056, 0.8822], ["O", 0.7917, 0.6331, 0.6197], ["O", 0.2834, 0.6111, 0.6175], ["O", 0.5982, 0.4264, 0.8047]]}, "definitions": "The barrier for holes is the channel's valence edge less the insulator's, and that for electrons is the insulator's conduction edge less the channel's. By our own rule, the glass's valence edge passes over one filled level for every 20 anions, which in oxides usually puts it 0.2 to 0.7 eV under the highest, and with nitrogen can put it further. Its conduction edge passes over up to as many empty levels that are spread over fewer than ten atoms.", "run_times": ["r²SCAN and HSE06 on the channel's crystal (4 atoms): 11 s on 16 vCPUs (Intel Xeon).", "melt, quench and vibrations of the glass with PET-MAD, 6 runs (112 atoms): 2,803 to 3,543 s each on 4 vCPUs (AMD EPYC).", "r²SCAN relaxation of the glass in the DFT code, 6 runs (112 atoms): 217 to 678 s each on 16 vCPUs (AMD EPYC).", "levels of the glass in the DFT code, once with HSE06 and twice with dielectric-dependent PBE0, 6 runs (112 atoms): 293 to 518 s each on 16 vCPUs (AMD EPYC, Intel Xeon).", "melt and quench of the insulator on the channel with PET-MAD, 10 runs (289 atoms): 969 to 1,765 s each on 16 vCPUs (AMD EPYC, Intel Xeon).", "r²SCAN relaxation of the stack in the DFT code, 10 runs (379 atoms): 657 to 1,881 s each on 16 vCPUs (Intel Xeon)."]}